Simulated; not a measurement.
{"formula": "FeSbSe", "space_group": "P2_1/c", "property": "relaxed structure and formation energy", "method": {"name": "r²SCAN", "program": "dft", "known_error": "On compounds other than oxides and halides in our tests, it missed measured formation enthalpies by 0.06 eV per atom and volumes by 1.6% on average. Its competing phases and elements may have used any of our builds. Put on one zero, their energies agreed within 0.13 meV per atom in nine of ten, but about one magnetic run in fifty ended in another state."}, "notes": ["A learned potential took the relaxation's first steps, and DFT finished it. No distortion of lower symmetry was looked for, except any that an order of spins or orbitals brings, so the crystal may be unstable against one.", "The values with spin–orbit coupling rest on a further run, with no atom moved. All the others leave it out.", "The hull is built from a list of measured and predicted phases of these elements, in the same method. Most of those were relaxed by a learned potential and then loosely by DFT, which in a few left the potential's cell as it was.", "In our tests the cohesive energies of 22 transition metals missed by 0.4 eV per atom on average, and a compound carries its elements' errors in proportion."], "caution": "Some of these results are doubtful; see the notes after them.", "structure": {"cell": {"a": 6.205, "b": 6.099, "c": 6.211, "beta": 113.35}, "sites": [["Fe", "4e", 0.2096, 0.0089, 0.202], ["Sb", "4e", 0.3569, 0.638, 0.1248], ["Se", "4e", 0.1461, 0.1376, 0.8278]], "relaxed_in": "r²SCAN", "before_relaxation": {"source": "a calculated one from the Materials Project", "space_group": "P2_1/c", "cell": {"a": 6.201, "b": 6.093, "c": 6.209, "beta": 113.35}, "sites": [["Fe", "4e", 0.2096, 0.0086, 0.2022], ["Sb", "4e", 0.3568, 0.6379, 0.125], ["Se", "4e", 0.1462, 0.1383, 0.8281]]}}, "values": {"formation_energy_eV_per_atom": -0.137, "energy_above_hull_meV_per_atom": 137, "cohesive_energy_eV_per_atom": 3.38, "band_gap_eV": 0.71, "gap_is_direct": false, "least_direct_gap_eV": 0.77, "density_g_per_cm3": 7.9, "volume_Å3_per_atom": 17.98, "magnetic_order": "none", "formation_energy_with_spin_orbit_eV_per_atom": -0.135, "band_gap_with_spin_orbit_eV": 0.7, "least_direct_gap_with_spin_orbit_eV": 0.77, "dimensions_of_bonding": 3, "is_polar": false, "nearest_neighbours_Å": {"Fe–Se": 2.32, "Fe–Sb": 2.56}, "neighbours": {"Fe": "3 Se (1 at 2.32, 1 at 2.33 and 1 at 2.38 Å), 3 Sb (1 at 2.56, 1 at 2.58 and 1 at 2.59 Å) and 1 Fe at 2.81 Å", "Sb": "3 Fe (1 at 2.56, 1 at 2.58 and 1 at 2.59 Å), 3 Se (1 at 2.73, 1 at 3.27 and 1 at 3.28 Å) and 1 Sb at 3.25 Å [4 more Se at 3.53 to 3.57 Å]", "Se": "3 Fe (1 at 2.32, 1 at 2.33 and 1 at 2.38 Å) and 3 Sb (1 at 2.73, 1 at 3.27 and 1 at 3.28 Å)"}, "lowest_mixture_of_other_formulas": [{"formula": "FeSe", "space_group": "P4/nmm", "share_of_atoms": 0.667, "formation_energy_eV_per_atom": -0.411, "structure_is_from": "the Materials Project"}, {"formula": "Sb", "share_of_atoms": 0.333}], "energy_above_that_mixture_meV_per_atom": 137}, "measured": ["Measured: density 7.65 g/cm³ (arsenopyrite type, 298 K, X-ray density)."], "notes_on_the_results": {"notes": ["Through its 3 Se, Fe shares an edge with 1 Fe, and corners with 4 Fe (Fe–Se–Fe 127 to 130°) and 9 Sb. Through its 3 Se, Sb shares an edge with 1 Sb, and corners with 9 Fe and 4 Sb (Sb–Se–Sb 72 to 128°).", "The formation energy is relative to ferromagnetic bcc Fe, rhombohedral Sb and trigonal Se.", "Learned potentials relaxed some other structures of this formula and put them higher, and DFT didn't calculate them. The nearest is in space group P2_13, and is estimated to lie about 75 meV per atom higher.", "The relaxed crystal is itself among the listed phases, one from the Materials Project, and the Materials Project or the COD lists a sample in its space group.", "No moments survive from a start with parallel spins.", "The band gap is indirect, from a point near k = (0.52, 0, −0.27) to a point near k = (0.11, 0.02, 0.01). The least direct gap lies at the zone-boundary point k = (0.5, 0, 0). Here k is in the reciprocal axes of the conventional cell.", "Without spin–orbit coupling, a narrow gap in r²SCAN of a compound of Sb, Te, Hg or Tl can be too wide as well as too narrow."]}, "run_times": {"relaxation_and_ground_state": ["r²SCAN single point, 4 runs (12 atoms): from 11 s (56 k-points) to 23 s (48 k-points, spin-polarised) on 4 vCPUs (AMD EPYC), summing to 72 s.", "r²SCAN relaxation (12 atoms, 96 k-points, 6 steps): 10 s on 16 vCPUs (AMD EPYC).", "r²SCAN single point with band energies, 2 runs (12 atoms, 5×5×5 k-mesh): 9 s (bands at 58 k-points) and 11 s (bands at 192 k-points) on 16 vCPUs (AMD EPYC).", "r²SCAN+SOC single point with band energies (12 atoms, 56 k-points, bands at 14 k-points): 16 s on 16 vCPUs (AMD EPYC).", "Together these used 17 vCPU-minutes."]}}